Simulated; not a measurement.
{"formula": "Co2Zn3Si", "space_group": "Fd-3m", "property": "plasma frequency and Fermi velocity", "method": {"name": "r²SCAN", "program": "The DFT code and BoltzTraP2 26.3.1", "known_error": "In our tests on 28 metals, its plasma frequencies missed the measured ones by 13% in the median and were mostly too high, most of all in the magnets Fe and FeSn, at 1.7 and 2.6 times the measured."}, "notes": ["BoltzTraP2 interpolated the bands from 35 irreducible k-points. The sums over the Fermi surface are at 300 K, without spin–orbit coupling. The plasma frequency is Drude's, unscreened. All electrons are taken to have one mean free path λ, which isn't calculated. Correlations that make electrons heavier are left out.", "These are the figures of the magnetic order that is given, and can change much with that order.", "The remaining notes are on the crystal's structure and ground state.", "r²SCAN puts the magnetic metals Cr, Fe and Co too low in energy beside many of their compounds, so one that has been made can seem unstable, most of all where that element is among its competing phases.", "r²SCAN can give a metal moments that are too large, or that the real one lacks, and can choose the wrong order."], "values": {"plasma_frequency_eV": 2.27, "rms_fermi_velocity_1e5_m_per_s": 3.11, "resistivity_times_mean_free_path_1e-16_ohm_m2": 30.6}, "structure": {"origin_choice": 2, "cell": {"a": 10.553}, "sites": [["Co", "32e", 0.2099, 0.2099, 0.2099], ["Zn", "48f", 0.437, 0.125, 0.125], ["Si", "16c", 0, 0, 0]], "relaxed_in": "r²SCAN", "starting_structure": "a guess, made by putting other elements into another crystal's structure, and relaxing or resizing it with learned potentials"}, "ground_state": {"method": "r²SCAN", "program": "dft", "energy_above_hull_meV_per_atom": 8, "magnetic_order": "antiferromagnetic"}, "notes_on_the_results": {"notes": ["On their own k-mesh, these sums have 0.25 states per eV and atom at the Fermi level."]}, "run_times": {"this_property": ["r²SCAN single point with band energies, 3 runs (24 atoms, 7×7×7 k-mesh, spin-polarised): from 25 s (bands at 20 k-points) to 5.5 min (bands at 320 k-points) on 16 vCPUs, summing to 6.5 min.", "BoltzTraP2, band interpolation and Boltzmann transport, 2 runs (24 atoms, 18 bands): 3 s (20 irreducible k-points) and 4 s (35 irreducible k-points) on 4 vCPUs (AMD EPYC).", "Together these used 1.7 vCPU-hours."]}}